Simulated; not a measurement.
{"formula": "Ba2SbO2Se2", "space_group": "I4/mmm", "property": "plasma frequency and Fermi velocity", "method": {"name": "r²SCAN", "program": "The DFT code and BoltzTraP2 26.3.1", "known_error": "In our tests on 28 metals, its plasma frequencies missed the measured ones by 13% in the median and were mostly too high, most of all in the magnets Fe and FeSn, at 1.7 and 2.6 times the measured."}, "notes": ["BoltzTraP2 interpolated the bands from 302 irreducible k-points. The sums over the Fermi surface are at 300 K, without spin–orbit coupling. The plasma frequency is Drude's, unscreened. All electrons are taken to have one mean free path λ, which isn't calculated. Correlations that make electrons heavier are left out."], "values": {"plasma_frequency_eV": 2.16, "rms_fermi_velocity_1e5_m_per_s": 5.16, "resistivity_times_mean_free_path_1e-16_ohm_m2": 55.4, "lowest_plasma_frequency_eV": 0.4, "highest_plasma_frequency_eV": 2.63, "resistivity_times_mean_free_path_along_best_axis_1e-16_ohm_m2": 37.4, "resistivity_times_mean_free_path_along_worst_axis_1e-16_ohm_m2": null}, "structure": {"cell": {"a": 4.45, "c": 16.411}, "sites": [["Ba", "4e", 0, 0, 0.3781], ["Sb", "2a", 0, 0, 0], ["O", "4c", 0, 0.5, 0], ["Se", "4e", 0, 0, 0.1671]], "relaxed_in": "r²SCAN", "starting_structure": "a calculated one from the Alexandria database"}, "ground_state": {"method": "r²SCAN", "program": "dft", "energy_above_hull_meV_per_atom": 129, "magnetic_order": "none"}, "notes_on_the_results": {"notes": ["The plasma frequency is 2.63 eV in the ab plane and 0.40 along c, with a root mean square of 2.16. On their own k-mesh, these sums have 0.16 states per eV and atom at the Fermi level.", "The resistivity times λ is 37.4 × 10⁻¹⁶ Ω m² in the ab plane and 1600 along c, with a harmonic mean of 55.4. A product of over 999 isn't given as a value, since it is only rough, and the k-mesh's noise can make it far too low."]}, "run_times": {"this_property": ["r²SCAN single point with band energies, 2 runs (7 atoms, 400 k-points): 18 s (bands at 60 k-points) and 29 s (bands at 157 k-points) on 4 vCPUs (Intel Xeon).", "r²SCAN single point with band energies, 3 runs (7 atoms, 400 k-points): from 7 s (bands at 320 k-points) to 14 s (bands at 302 k-points) on 16 vCPUs, summing to 30 s.", "BoltzTraP2, band interpolation and Boltzmann transport, 3 runs (7 atoms, 1 band): from 2 s (60 irreducible k-points) to 3 s (302 irreducible k-points) on 4 vCPUs (AMD EPYC), summing to 8 s.", "Together these used 12 vCPU-minutes."]}}